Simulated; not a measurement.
{"formula": "SeS2", "space_group": "P1", "property": "second-order optical susceptibility", "method": {"name": "r²SCAN perturbation theory to third order, for the electrons at low frequency with the ions held, on the structure from r²SCAN+rVV10", "program": "The DFT code, with our own scripts for the figures over directions", "known_error": "In our tests on 17 crystals with gaps over 1.5 eV in r²SCAN, a main entry was typically 15% from the one measured with infrared light and at worst 3 times it, in NaNO₂, and small entries were far rougher."}, "notes": ["The response has local fields but no excitons, and keeps r²SCAN's own gap, which is about 1.8 eV on its k-mesh, though a mesh can miss the band edges.", "d is half of χ⁽²⁾, in Voigt's notation with x along a and y in the plane of a and b. Symmetry, and Kleinman's at low frequency, gives the entries that aren't listed, and all change sign in the inverted crystal.", "A powder's d is Kurtz and Perry's root mean square over orientations, which ignores phase matching. The largest d is a size, without its sign.", "The remaining notes are on the crystal's structure and ground state.", "The gap in r²SCAN+rVV10 is typically 20 to 30% too narrow, by our tests."], "structure": {"cell": {"a": 4.532, "b": 6.285, "c": 6.257, "alpha": 78.89, "beta": 88.56, "gamma": 69.65}, "sites": [["Se", "1a", 0, 0, 0], ["Se", "1a", 0.0176, 0.0066, 0.3744], ["S", "1a", 0.1636, 0.3077, 0.3815], ["S", "1a", 0.5703, 0.2996, 0.8747], ["S", "1a", 0.7155, 0.5695, 0.7451], ["S", "1a", 0.752, 0.5701, 0.4123]], "relaxed_in": "r²SCAN+rVV10", "starting_structure": "a calculated one from the Alexandria database"}, "values": {"powder_d_pm_per_V": 12.9, "largest_d_with_pump_and_harmonic_polarised_alike_pm_per_V": 25.9, "light_polarised_for_that_d": "at θ = 77° from z and φ = −125° from x", "d_pm_per_V": {"d12": -13.4, "d14": 8.83, "d22": -8.6, "d23": 5.61, "d13": 5.02, "d33": -4.93, "d11": -3.23, "d16": -2.2, "d32": 1.86, "d31": -0.15}, "refractive_indices_for_light_polarised": {"at θ = 88° from z and φ = 174° from x": 2.053, "at θ = 88° from z and φ = −96° from x": 2.307, "at θ = 3° from z and φ = 40° from x": 2.448}, "miller_ratio_pm_per_V": 0.178}, "ground_state": {"method": "r²SCAN+rVV10", "program": "dft", "energy_above_hull_meV_per_atom": 45, "magnetic_order": "none"}, "notes_on_the_results": {"notes": ["Miller's ratio is the powder's d over the cube of the mean linear susceptibility. The run bounds its own numerical error at 0.16 pm/V in an entry of d."]}, "run_times": {"this_property": ["r²SCAN DFPT Raman tensors and χ⁽²⁾ with their ground state (6 atoms, 80 k-points, 175-point k-mesh for the density and further k-points of its own for the field's response): 60 s on 16 vCPUs (AMD EPYC)."]}}